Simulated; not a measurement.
{"formula": "Ba3Bi2S7", "space_group": "C2/m", "property": "band gap under pressure", "method": {"name": "r²SCAN+rVV10, from cells of slightly less and more volume with the shape and atoms relaxed, at 0 K", "program": "dft", "known_error": "In our tests of r²SCAN on nine mostly stiff crystals without moments, the gap's dE/d ln V was on average 1.0 eV from the measured one and its dE/dP 7 meV per GPa, though a soft crystal's error per GPa can be many times that."}, "notes": ["The slopes leave out spin–orbit coupling, which can change them."], "caution": "The crystal's structure or ground state is in some doubt; see the notes after the results.", "values": {"gap_slope_with_pressure_meV_per_GPa": -31.0, "gap_slope_with_log_volume_eV": 1.12, "least_direct_gap_slope_with_log_volume_eV": 1.74, "hydrostatic_bulk_modulus_GPa": 36.0}, "structure": {"cell": {"a": 13.105, "b": 12.35, "c": 9.249, "beta": 112.06}, "sites": [["Ba", "4i", 0.0623, 0, 0.2373], ["Ba", "8j", 0.1788, 0.2441, 0.7026], ["Bi", "4g", 0, 0.2833, 0], ["Bi", "4i", 0.4362, 0, 0.6674], ["S", "4i", 0.1245, 0, 0.6086], ["S", "4i", 0.279, 0, 0.7893], ["S", "4i", 0.3324, 0, 0.379], ["S", "8j", 0.0771, 0.2709, 0.3312], ["S", "8j", 0.1409, 0.1445, 0.0032]], "relaxed_in": "r²SCAN+rVV10", "starting_structure": "a guess, made by putting other elements into another crystal's structure, and relaxing or resizing it with learned potentials"}, "ground_state": {"method": "r²SCAN+rVV10", "program": "dft", "energy_above_hull_meV_per_atom": 0, "band_gap_eV": 1.83, "band_gap_with_spin_orbit_eV": 1.75, "magnetic_order": "none"}, "notes_on_the_results": {"notes": ["With 2% less and more volume (steps of 0.02 in ln V), and the shape and atoms relaxed, the pressure changes by +0.75 and −0.69 GPa, which is a bulk modulus of 36.0 GPa. Each 1% of volume changes a by 0.38%, b by 0.31% and c by 0.29%, and the angles too.", "The r²SCAN+rVV10 gap changes by −22 meV when squeezed and by +22 meV when stretched, so dE/d ln V is 1.12 eV and dE/dP is −31.0 meV per GPa.", "The least direct gap changes by −36 meV when squeezed and by +33 meV when stretched, so its dE/d ln V is 1.74 eV and its dE/dP is −48.3 meV per GPa.", "The remaining notes are on the crystal's structure and ground state.", "The crystal's relaxation began in space group C2/c with 48 atoms in the primitive cell, and ended within 0.03 Å of the higher symmetry of space group C2/m.", "Spin–orbit coupling narrows the gap in r²SCAN+rVV10 little, if at all. In our tests on such compounds of Pb, Bi or Po, that gap was typically 20 to 30% narrower than HSE06's, which may itself be too wide."]}, "run_times": {"this_property": ["r²SCAN+rVV10 relaxation in a fixed cell, 7 runs (24 atoms, 60 k-points): from 23 s (1 step) to 74 s (7 steps) on 16 vCPUs (Intel Xeon), summing to 5.9 min.", "r²SCAN+rVV10 single point with band energies, 3 runs (24 atoms, bands at 44 k-points): from 22 s to 69 s (both of those: 12 k-points) on 16 vCPUs (Intel Xeon), summing to 2.0 min.", "Together these used 2.1 vCPU-hours."]}}